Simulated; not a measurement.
{"subject": "InP with Ge on 3.7% of the In sites (7.3×10²⁰ cm⁻³)", "series": ["Dopants on 3.7% of the In sites of InP (7.3×10²⁰ cm⁻³)", "Ge on In in InP"], "host": {"name": "InP", "space_group": "F-43m", "conventional_vectors_ang": {"a": [5.886, 0.0, 0.0], "b": [0.0, 5.886, 0.0], "c": [0.0, 0.0, 5.886]}, "about": "Its lattice was relaxed beforehand in our DFT code, with r²SCAN+rVV10.", "conduction_edge_at": "Γ", "valence_edge_at": "Γ"}, "cell": {"about": "One neutral dopant in a periodic cell with the undoped lattice, so the dopants form an ordered array, all of them substitutional, with no pairs, clusters or compensating defects. It doesn't show whether so much can be dissolved, or how much of it would be active in a real sample. In particular, one neutral dopant can't form a negative DX centre by taking another's electron.", "formula": "In26P27Ge", "nearest_dopants_apart_ang": 12.5, "vectors_ang": [[0.0, 8.829, 8.829], [8.829, 0.0, 8.829], [8.829, 8.829, 0.0]]}, "structure": {"method": "r²SCAN in VASP 6.6.1 (our patched build), on a k-mesh of 3×3×3, through Γ, with our own optimiser. PBEsol first relaxed 6 starts with no symmetry in a cell of 64 atoms: the dopant on its site, with its neighbours moved out or in, with a bond broken in either of two ways, and shaken. r²SCAN then relaxed the lowest few there, each with the symmetry that it nearly had, and the best once more with no symmetry and a bond stretched. The lowest, and up to three others that might be lower at this concentration, were then relaxed in this cell. A form with less symmetry is taken only if it's lower by about 0.03 eV. In r²SCAN, a dopant whose valence differs from the replaced atom's began with a moment, and unless one is given lost it, or was lower without it. A hybrid's own relaxation, which wasn't run, might trap a carrier that this leaves free.", "site": "In site, beside 4 P", "point_group": "-43m", "keeps_the_site's_symmetry": true, "dopant's_move_ang": 0.0, "bonds_ang": ["P 2.442", "P 2.442", "P 2.442", "P 2.442"], "the_replaced_atom's_bonds_ang": ["P 2.549", "P 2.549", "P 2.549", "P 2.549"], "atoms_near_the_dopant_ang": ["Ge 0.000 0.000 0.000", "P 1.410 -1.410 -1.410", "P -1.410 1.410 -1.410", "P -1.410 -1.410 1.410", "P 1.410 1.410 1.410", "In 2.931 2.931 -0.003", "In -2.931 -2.931 -0.003", "In 2.931 -0.003 2.931", "In 0.003 -2.931 2.931", "In -2.931 -0.003 -2.931", "In 0.003 2.931 -2.931", "In -0.003 2.931 2.931", "In -2.931 0.003 2.931", "In -2.931 2.931 0.003", "In -0.003 -2.931 -2.931", "In 2.931 0.003 -2.931", "In 2.931 -2.931 0.003"]}, "lattice_strain": {"method": "r²SCAN in VASP 6.6.1 (our patched build): the doped cell's stress, less the undoped cell's and corrected for the plane waves' cutoff and the forces left on its atoms, over the host's stiffness. This is the strain that would free the cell, to first order, averaged over the dopant's orientations. It includes the free carriers' own effect. The bands below are at the undoped lattice, and the gap's further change is the undoped host's under this strain, in r²SCAN.", "known_error": "Against measured lattices, for 17 dopants in Si, Ge, diamond, GaAs, GaSb and two oxides, the median error in the strain over the dopants' density was 0.25 Å³, or 9%, with every sign right, which passed our check. In those oxides, Nb's in SrTiO₃ was 1% too large, and Sn's in In₂O₃ 37% too small. It has no layered host.", "mean_linear_strain_percent": -0.102, "linear_strain_over_the_dopants'_density_ang3": -1.41, "gap's_further_change_eV": 0.018}, "bands": {"method": "Each method is a self-consistent run in VASP 6.6.1 (our patched build) on the structure above, with a Gaussian smearing of 0.08 eV and no spin–orbit coupling. Our own script unfolds its orbitals by projecting them on the host's Bloch states. A doped cell's band edge is where most of the weight of the host's edge state has gone, so the dopant's own states may lie in the gap beyond it. Where the dopant splits degenerate states, an edge or valley is the mean of those that fold onto one k-point of the cell. Changes are from the same cell with no dopant, and an edge's own shift is against the mean potential at the cores of the host's atoms beyond the dopant's neighbours. A share on an atom is that of the weight within all the atoms' spheres. Carriers count as free where over half of their orbital (or 35%, if that gives a whole number of them) lies on the host's few states nearest the edge, or nearly all on its nearest dozen, and the edge itself holds some. Two filled orbitals that share one such state evenly count as one. The plane waves reach 430 eV, with the PAW files Ge_d_GW, In_d_GW and P_GW. The undoped host's Fermi surface for that many carriers comes from fine k-meshes of its primitive cell, in the same method, at 0 K, and gives the rigid bands' values. The unfolded band's shift and slope at 4 pairs of k-points then give the values with the dopant, and those with the same carriers in a uniform background in its place. Those points lie away from the array's Bragg planes, on HSE06's surface for the nearest of 0.5, 1, 2 or 3 carriers in the cell. An ordered array also slows an orbital just by mixing in the host's states that it folds nearby, as a random alloy wouldn't. So the slope is divided by that which the same mixture of up to 14 of the nearest would have in the rigid bands. The Fermi level and the edges keep the array's repulsion between those states, except among nearly level ones, whose mean is taken. The optical mass is ne²/ε₀ωp², with ωp unscreened, so a measured plasma edge lies lower by about √ε∞. It has no enhancement by phonons. None of these functionals has the carriers' dynamical screening, which narrows a real doped crystal's gap, and only the hybrid has part of their exchange. The absorption edge is the lowest vertical transition that the carriers don't block, whether or not it's allowed, with no excitons or band tails. The band that holds no carriers is taken to shift as its edge does.", "known_error": "The masses missed our check against measured plasma energies: for 10 pairs of host and dopant, HSE06's median error was 32%, and the meta-GGAs' 19 to 34%. In HSE06, Mo in In₂O₃ got no mass, and counts as a miss. P in Ge was within 1%, Sn in In₂O₃ about 10% too light, C in GaAs 45% too heavy, and Nb in SrTiO₃ 65% too light. Two labs' masses for Al in ZnO themselves differ by a factor of 1.8. The rise of the absorption edge, or of the Fermi level over the valence edge, missed our check: for 10 donors in oxides and GaN, HSE06's was always above the measured one, by a median of 0.24 eV, or 82%, and the meta-GGAs' by 0.23 to 0.29 eV. It had the right order in 39 of the 41 pairs of one lab's samples that differ by over 0.05 eV. The gap's narrowing by carriers missed our check: for Si in β-Ga₂O₃ and Zn in GaAs, HSE06 gave only about 12% of that inferred from measurements, and the meta-GGAs about 5%. Which of a dopant's carriers are bound, and its own levels, weren't checked against measurements, and one dopant in a cell can't be a mixture of charge states. Mo on 6.25% of In₂O₃'s In sites has no free electrons here in HSE06, though measured Mo-doped films have 2 to 5×10²⁰ cm⁻³. In our tests on F in ZnO and Al in Si, a cutoff of 620 eV with finer grids moved the meta-GGAs' change of gap, Fermi level and mass by at most 1%. For Al in 54 atoms of Si, a finer k-mesh moved HSE06's by 3%, 1% and under 1%. The array's shape matters. For 147 dopants in two shapes of cell, scaled to one concentration, r²SCAN's change of gap differed by a median of 0.012 eV (28% of it), and for one in ten by over 0.04 eV, or more than its own size. Between two shapes of cell, for 120 donors and acceptors in r²SCAN, the dopant's effect on the Fermi level differed by a median of 0.006 eV (2% of its depth), and for one in ten by over 0.04 eV (9%). Its effect on the mass differed by under 4% of the mass for nine in ten.", "HSE06, a screened hybrid": {"k_mesh": "2×2×2, through Γ", "spin": "It was run without spin.", "outcome": "Each dopant gives 1 free electron to the host's conduction band, or 7.3×10²⁰ cm⁻³.", "undoped_gap_eV": 1.406, "gap_change_eV": -0.413, "conduction_edge": {"shift_eV": -0.454, "weight_kept_percent": 53, "on_the_dopant_percent": 15.0, "split_between": [{"shift_eV": -0.454, "weight_percent": 53}, {"shift_eV": 0.277, "weight_percent": 45}]}, "valence_edge": {"shift_eV": -0.041, "weight_kept_percent": 98, "on_the_dopant_percent": 0.3}, "free_electrons": {"undoped_in_a_uniform_background": {"gap_change_eV": -0.043, "fermi_level_above_the_conduction_edge_eV": 1.02, "absorption_edge's_rise_eV": 1.059, "optical_mass_in_electron_masses": 0.269, "unscreened_plasma_energy_eV": 1.93}, "undoped_with_rigid_bands": {"fermi_level_above_the_conduction_edge_eV": 1.006, "absorption_edge's_rise_eV": 1.089, "optical_mass_in_electron_masses": 0.272, "unscreened_plasma_energy_eV": 1.92, "states_at_the_fermi_level_per_eV_cm3": 4.7e+21}}, "notes": ["We couldn't follow the unfolded band at the sampled k-points, where the dopant mixes strongly with it or another band crosses it, so it's given no Fermi level or mass."]}, "r²SCAN, a meta-GGA": {"k_mesh": "6×6×6, through Γ", "spin": "It was started with a moment, and lost it.", "outcome": "The dopant mixes so strongly with the host's conduction band that its electrons are neither clearly free nor clearly bound, so they are given no number, Fermi level or mass.", "conduction_edge": {"note": "It isn't well defined, since the dopant spreads its weight over levels that lie well apart.", "split_between": [{"shift_eV": -0.369, "weight_percent": 55}, {"shift_eV": 0.272, "weight_percent": 44}]}, "valence_edge": {"shift_eV": -0.035, "weight_kept_percent": 98, "on_the_dopant_percent": 0.3}}, "TASK, a meta-GGA made for band gaps": {"k_mesh": "6×6×6, through Γ", "spin": "It was started with a moment, and lost it.", "outcome": "The dopant mixes so strongly with the host's conduction band that its electrons are neither clearly free nor clearly bound, so they are given no number, Fermi level or mass.", "conduction_edge": {"note": "It isn't well defined, since the dopant spreads its weight over levels that lie well apart.", "split_between": [{"shift_eV": -0.576, "weight_percent": 35}, {"shift_eV": 0.168, "weight_percent": 63}]}, "valence_edge": {"shift_eV": -0.033, "weight_kept_percent": 99, "on_the_dopant_percent": 0.3}}, "LAK, a meta-GGA made for gaps and bonding": {"k_mesh": "6×6×6, through Γ", "spin": "It was started with a moment, and lost it.", "outcome": "The dopant mixes so strongly with the host's conduction band that its electrons are neither clearly free nor clearly bound, so they are given no number, Fermi level or mass.", "conduction_edge": {"note": "It isn't well defined, since the dopant spreads its weight over levels that lie well apart.", "split_between": [{"shift_eV": -0.453, "weight_percent": 44}, {"shift_eV": 0.209, "weight_percent": 55}]}, "valence_edge": {"shift_eV": -0.033, "weight_kept_percent": 98, "on_the_dopant_percent": 0.3}}}, "run_times": ["PBEsol relaxation of a doped cell in VASP, 6 runs (64 atoms): 117 to 239 s each on 16 vCPUs (AMD EPYC, Intel Xeon).", "r²SCAN relaxation of a doped cell in VASP, 4 runs (54 to 64 atoms): 821 to 4,690 s each on 32 vCPUs (AMD EPYC, Intel Xeon).", "r²SCAN relaxation of a doped cell in VASP (54 atoms): 1,269 s on 16 vCPUs (AMD EPYC).", "r²SCAN bands of the doped cell in VASP, 2 runs (54 atoms): 2,217 to 3,725 s each on 32 vCPUs (AMD EPYC).", "r²SCAN stress of the doped cell in VASP (54 atoms): 6,308 s on 32 vCPUs (AMD EPYC).", "r²SCAN stress of the undoped cell in VASP (54 atoms): 2,323 s on 32 vCPUs (AMD EPYC).", "r²SCAN bands of the undoped cell in VASP (54 atoms): 1,540 s on 32 vCPUs (AMD EPYC).", "r²SCAN bands of the undoped cell with carriers in a uniform background in VASP (54 atoms): 1,677 s on 32 vCPUs (AMD EPYC).", "TASK bands of the doped cell in VASP (54 atoms): 3,603 s on 32 vCPUs (Intel Xeon).", "TASK bands of the undoped cell in VASP (54 atoms): 2,008 s on 32 vCPUs (AMD EPYC).", "LAK bands of the doped cell in VASP (54 atoms): 3,693 s on 32 vCPUs (Intel Xeon).", "LAK bands of the undoped cell in VASP (54 atoms): 1,651 s on 32 vCPUs (AMD EPYC).", "HSE06 bands of the doped cell in VASP (54 atoms): 10,457 s on 32 vCPUs (AMD EPYC).", "HSE06 bands of the undoped cell in VASP (54 atoms): 9,447 s on 32 vCPUs (Intel Xeon).", "HSE06 bands of the undoped cell with carriers in a uniform background in VASP (54 atoms): 7,467 s on 32 vCPUs (Intel Xeon)."]}